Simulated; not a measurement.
{"formula": "ZnAl10O16", "space_group": "R3m", "property": "point defect", "of": {"defect": "interstitial H"}, "method": {"name": "r²SCAN supercell at one k-point, searched from several starting structures in PBEsol, corrected for its size, and set against HSE06's band edges", "program": "VASP 6.6.1, with our DFT code for the band edges and the permittivity, and pydefect 0.10.1 for the correction", "known_error": "Hydrogen's levels were 0.07 eV from measured ones on average in eight semiconductors, though in wide gaps it came out deep where a shallow state is also seen; formation energies were 0.5 eV off for Schottky and Frenkel pairs, nearly all in halides, and a like calculation of neutral oxygen vacancies was 0.8 eV off."}, "notes": ["Charges from +1 to −1 were calculated, in a supercell of 81 atoms whose images lie 9.6 Å apart. There, at one mean-value k-point, away from Γ, VASP relaxed eleven defect structures with PBEsol, and then, with r²SCAN, the best at each charge that the defect held. A relaxation stops, often at its first step in the second functional, once it is predicted to gain under 4 meV more in the first or 8 meV in the second, and that gain is counted. One that runs out of steps may have up to 50 meV left. The size correction (after Kumagai and Oba) uses a static permittivity of 8.4 to 8.6 by axis.", "But for a few atoms, the crystal's cell is nearly 2 copies of a smaller one. The smaller cell's bands and phonon branches are folded into this one's zone, so a gap may be direct, or a state or mode lie at Γ, only by that folding.", "Only its likeliest places were calculated, so a lower one may have been missed. Only the nearest neighbours are listed, so longer bonds may be left out. HSE06 often makes so wide a gap too narrow, by a few tenths of an eV or, in the widest, by over 2 eV, so levels may lie further from one edge or both than is given, and one just inside the true gap may be missed. The edges' error also passes into the formation energies of charged states, and of those with a shallow or localised carrier.", "The remaining notes are on the crystal's structure and ground state.", "The gap in r²SCAN is typically 20 to 30% too narrow, by our tests."], "caution": "Some of these results are doubtful; see the notes after them.", "structure": {"cell": {"a": 5.656, "c": 27.116}, "sites": [["Zn", "3a", 0, 0, 0.0002], ["Al", "3a", 0, 0, 0.1185], ["Al", "3a", 0, 0, 0.3118], ["Al", "3a", 0, 0, 0.5001], ["Al", "3a", 0, 0, 0.6213], ["Al", "9b", 0.1615, 0.8385, 0.8895], ["Al", "9b", 0.1686, 0.8314, 0.3968], ["O", "3a", 0, 0, 0.1874], ["O", "3a", 0, 0, 0.4344], ["O", "3a", 0, 0, 0.6878], ["O", "3a", 0, 0, 0.9273], ["O", "9b", 0.1542, 0.8458, 0.2676], ["O", "9b", 0.165, 0.835, 0.7629], ["O", "9b", 0.166, 0.834, 0.5237], ["O", "9b", 0.1875, 0.8125, 0.0217]], "relaxed_in": "r²SCAN", "starting_structure": "a calculated one from the Materials Project"}, "values": {"host_band_gap_eV": 6.41, "stable_charges": [1, -1], "further_charges_may_be_stable": true, "transition_levels": [{"charges": "+1/-1", "above_valence_band_eV": 4.97, "below_conduction_band_eV": 1.43}], "formation_energy_with_fermi_level_at_valence_band_top_eV": {"+1": -2.57, "-1": 7.37}, "formation_energy_with_fermi_level_in_mid_gap_eV": 0.63, "growth_for_these_energies": {"favours_the_defect": "most", "chemical_potentials_from_elements_at_0_K_eV": {"H": -0.71}, "in_equilibrium_with": ["H₂ gas at 1000 K and 1 bar"]}}, "ground_state": {"method": "r²SCAN", "program": "our DFT code", "energy_above_hull_meV_per_atom": 29, "magnetic_order": "none"}, "notes_on_the_results": {"notes": ["Aligned by the mean electrostatic potential, HSE06's valence-band top lies 0.93 eV below r²SCAN's, and its conduction-band bottom 0.15 eV above r²SCAN's, whose gap is 5.33 eV with the supercell's settings. Unless it is said below, a deep level stays put while those edges move, so its depth changes by that edge's shift.", "The level (+1/−1) is where those two charges cross, but the charge 0 may be stable between them, since the search for a trapped electron found only one that has at most a quarter of its orbital on any one atom, and whose depth this method can't give. The charge of −1 may not be stable at all, since the state at a charge of 0 may lie lower.", "At a charge of +1, it has 1 O at 1.00 Å. At a charge of −1, it has 2 Al at 1.58 Å.", "These further numbers aren't settled. A state at a charge of 0 isn't counted, since a carrier might trap itself more deeply. If it is counted, then by r²SCAN's own states, at +1, 0 and −1, (+1/0) lies 0.22 eV inside the conduction band. At a charge of 0 the search for a trapped electron found one that is bound by 0.07 eV, but only 20% of it lies on its leading atom. The distortion that traps the electron costs 2.33 eV, so that its light would peak at 4.01 eV.", "H₂ is taken as no richer than at 1000 K and 1 bar, and all else is at 0 K. Steam and hydrogen's other gaseous compounds are counted only as solids at 0 K, so in a crystal that hydrogen reduces easily the true formation energy is higher. With the Fermi level less than 2.57 eV above the valence-band top its energy is below zero, so it would form until it had pushed the Fermi level back."]}, "run_times": {"this_property": ["Our DFT code, r²SCAN single point (27 atoms, 32 k-points): 10 s on 4 vCPUs (Intel Xeon Platinum 8488C).", "Our DFT code, HSE06 single point with band energies (27 atoms, 25 k-points, bands at 1 k-point): 41 s on 16 vCPUs (AMD EPYC).", "Our DFT code, r²SCAN single point with band energies (27 atoms, 108 k-points, bands at 4 k-points): 18 s on 4 vCPUs (AMD EPYC).", "Our DFT code, r²SCAN DFPT Γ-point phonons, permittivity and Born charges with their ground state (27 atoms, 32 k-points, further k-points of its own for the field's response): 43 s on 16 vCPUs (AMD EPYC).", "pydefect, finite-size charge corrections, 14 runs: 2 to 4 s each on 4 vCPUs (AMD EPYC), summing to 31 s.", "Its runs, timed or not, include those on the perfect crystal, and any on an element, but not those behind its hull of competing phases."]}}